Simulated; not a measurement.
{"formula": "CsRb3Mg2Pb2", "space_group": "Pm", "property": "refractive index and optical absorption", "method": {"name": "r²SCAN by independent particles, moved to HSE06's gap, without excitons, local fields, phonons or spin–orbit coupling", "program": "dft", "known_error": "In our tests on 54 crystals with direct gaps over 1.2 eV, it missed the refractive index measured below the gap by 3% on average, while Abbe numbers were about a quarter too high, and absorption near the edge was often only half the measured."}, "notes": ["If p, d or f levels of Pb form a band edge, spin–orbit coupling mixes them, which can brighten a weak or forbidden transition, though not one that parity forbids, and can shrink the spread between polarisations.", "The remaining notes are on the crystal's structure and ground state.", "The ground state's two gaps alone don't show whether spin–orbit coupling has inverted the bands.", "Without spin–orbit coupling, the gap in r²SCAN of a compound of Pb, Bi or Po can be far wider than the real one, as it is in PbTe and Bi₂Te₃."], "caution": "Some of these results are doubtful; see the notes after them.", "values": {"refractive_index_at_long_wavelengths": 3.51, "electronic_permittivity": 12.3, "refractive_index_at_589_nm": 2.52, "refractive_index_at_589_nm_by_polarisation": {"at 52° from a": 2.46, "along b": 3.12, "at 37° from c": 2.12}, "birefringence_at_long_wavelengths": 0.67, "birefringence_at_589_nm": 1.008, "abbe_number": null, "onset_of_direct_absorption_at_1_per_μm_eV": 0.66, "onset_above_band_gap_eV": 0.52, "onset_of_direct_absorption_at_10_per_μm_eV": 1.34, "direct_absorption_at_589_nm_per_μm": 71, "efficiency_of_an_ideal_solar_cell_0.5_μm_thick_by_direct_absorption_percent": 0.4}, "structure": {"cell": {"a": 7.346, "b": 6.807, "c": 7.539, "beta": 104.95}, "sites": [["Cs", "1a", 0, 0, 0], ["Rb", "1a", 0.3431, 0, 0.6662], ["Rb", "1b", 0.0752, 0.5, 0.3847], ["Rb", "1b", 0.7312, 0.5, 0.7202], ["Mg", "2c", 0.5408, 0.25, 0.1947], ["Pb", "1a", 0.7812, 0, 0.4529], ["Pb", "1b", 0.2948, 0.5, 0.9408]], "relaxed_in": "r²SCAN", "starting_structure": "a calculated one from the Open Quantum Materials Database"}, "ground_state": {"method": "r²SCAN", "program": "dft", "energy_above_hull_meV_per_atom": 3, "magnetic_order": "none"}, "notes_on_the_results": {"notes": ["Every transition is moved up by 0.02 eV, which makes the least direct gap 0.34 eV, as in HSE06. The band gap in HSE06 is 0.14 eV, and without phonons nothing is absorbed between the two.", "The transition across r²SCAN's least direct gap, at Γ, is forbidden or nearly so: its Kane energy 2|p|²/m is under 0.01 eV. The first transition at that point whose mean Kane energy is 1 eV or more lies 0.14 eV higher.", "Direct absorption that is under 1 per μm, but can still matter in a thick piece, begins at the least direct gap of 0.34 eV.", "Some polarisation reaches 1 per μm at 0.53 eV, and at 0.79 eV all of them do, a spread of 0.26 eV. The first polarisation lies along b and the last at 46° from c, 90° apart.", "Up to 7 eV, the mean ε₂, smoothed by 0.1 eV, has a peak of 23 at 1.8 eV.", "Light of 589 nm lies above the direct gap, so the index there is the real part of a complex one, which we haven't tested and which can change fast with the wavelength. The mean index doesn't rise from 656 nm to 486, where it is 3.61 and 1.51, so it has no Abbe number.", "Sunlight (AM1.5G) offers 69.0 mA/cm² above the band gap of 0.14 eV, of which a film 500 nm thick on a mirror, with no reflection at its front, absorbs 62.3 by direct transitions. With only the radiative loss of a perfect absorber with that gap, a film's efficiency would be 0.4%.", "Spin–orbit coupling, which is left out, narrows the band gap by 0.07 eV, but hardly changes the least direct one. A solar cell's efficiency could be far from this one.", "Spin–orbit coupling may invert these bands, which would make this spectrum's edge false.", "The onsets share the error of HSE06's gap. In our tests on 27 semiconductors to which it gave under 1 eV, HSE06 missed the measured gap by 0.2 eV on average."]}, "run_times": {"this_property": ["HSE06 single point with band energies, 3 runs (8 atoms, 40 k-points): from 18 s (bands at 4 k-points) to 61 s (bands at 5 k-points) on 16 vCPUs (AMD EPYC), summing to 1.8 min.", "r²SCAN single point with independent-particle optics (8 atoms, 90 k-points, 102 bands, k·p interpolation between the k-points): 95 s on 4 vCPUs (AMD EPYC).", "r²SCAN single point with independent-particle optics (8 atoms, 90 k-points, 1 k-point for the optics, 13 empty bands): 36 s on 4 vCPUs (AMD EPYC).", "Together these used 37 vCPU-minutes."]}}